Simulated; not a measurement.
{"material": "amorphous B₃₄Si₂₉N₂₁H₁₆ at 2.310 g/cm³", "family": "covalent amorphous films", "design": {"base": "B", "second": "H", "second_percent": 16, "third": "N", "third_percent": 21, "fourth": "Si", "fourth_percent": 29, "packing": 91}, "nominal_atomic_percent": {"B": 34.0, "H": 16.0, "N": 21.0, "Si": 29.0}, "method": "Learned potentials (NEPs) cooled 6 melts of about 113 atoms (starting temperature 3000 to 3300 K) at 6.7 to 29 K/ps, at the design's density. Of several coolings of each, the amorphous one of lowest energy was annealed by the learned potential PET-MAD. The amorphous ones were 6 from NEP89. r²SCAN+rVV10 then relaxed each glass's atoms at 0 K. Springs hindered gas molecules from forming while it was hot, and where there is Si they also hinder any O from bonding to C or H. The density is an input. So fast a quench leaves far more dangling bonds than a real film has, and the composition may really crystallise or unmix. VASP then calculated the cells in r²SCAN+rVV10 at one k-point, without spin. A cell counts as relaxed if no force is over 0.15 eV/Å. A learned potential proposes how the ions follow a strain or a field, and directions in which it slides are pinned. That can leave one cell's modulus a fifth too high. The moduli are Voigt's averages, an upper bound. Neighbours are counted within 0.4 Å of the sum of their covalent radii but not across four-membered rings, and their means are over the atoms other than hydrogen. The mean bond length averages each kind of bond's median, and leaves out bonds to hydrogen. The formation energy is from the elements' crystals and molecules, whose runs had their own cutoff and k-meshes, with no correction. The electrons' responses are plain r²SCAN's. The spectrum is of independent electrons on a finer mesh, with the empty bands raised by HSE06's shift. The index is at 633 nm, from ε∞ in a finite field, with that spectrum's dispersion. A defect's absorption can pull a cell's index below √ε∞.", "check_against_measurements": {"summary": "Against measurements on deposited films, at their measured densities, this method's mean error, and its root-mean-square error in a change, were: Young's modulus 15% high and 31% (9 cases, and 4 with no value); index 31% high and 76% (10 cases, and 7 with no value); dielectric constant κ 4% low and 23% (13 cases, and 1 with no value). Over amorphous materials of all sorts, they were 1% high and 2% for 50 bond lengths, and 1% high and 13% for 53 coordination numbers. The index did no better than predicting no change. No formation energy or thermal conductivity was compared.", "properties": {"Young's modulus": {"bar": "missed, with an error in a change of 31%, against a bar of 22% and 143% for predicting no change", "least_change_taken_as_resolved": "37%"}, "dielectric constant κ": {"bar": "missed, with an error in a change of 23%, against a bar of 15% and 40% for predicting no change", "least_change_taken_as_resolved": "27%"}, "mean bond length": {"bar": "missed, with an error in a change of 2.7% among films, against a bar of 2% and 22% for predicting no change", "least_change_taken_as_resolved": "4%"}, "mean coordination number": {"bar": "missed, with an error in a change of 13% (15% among films), against a bar of 10% and 69% for predicting no change", "least_change_taken_as_resolved": "17%"}}, "failed": {"refractive index": "an error in a change of 76%, against a bar of 3.5% and 18% for predicting no change"}}, "caution": "Some of these results are doubtful; see the notes after them.", "density_g_per_cm3": {"mean": 2.31, "standard_error": 0.0, "cells": 6}, "youngs_modulus_gpa": {"mean": 151.222, "standard_error": 6.855, "cells": 5}, "refractive_index": {"mean": 3.047, "standard_error": 0.083, "cells": 2}, "static_dielectric_constant": {"mean": 11.404, "standard_error": 0.802, "cells": 2}, "mean_coordination": {"mean": 4.026, "standard_error": 0.041, "cells": 6}, "mean_bond_length_angstrom": {"mean": 1.85, "standard_error": 0.007, "cells": 6}, "formation_energy_ev_per_atom": {"mean": -0.25, "standard_error": 0.008, "cells": 6}, "pressure_gpa": {"mean": 2.493, "standard_error": 0.558, "cells": 6}, "reuss_lower_bound_on_youngs_modulus_gpa": 141.995, "neighbours": {"B": {"B": {"number": 2.383, "median_distance_angstrom": 1.774}, "H": {"number": 0.374, "median_distance_angstrom": 1.198}, "N": {"number": 0.983, "median_distance_angstrom": 1.45}, "Si": {"number": 0.796, "median_distance_angstrom": 2.033}}, "H": {"B": {"number": 0.796, "median_distance_angstrom": 1.198}, "N": {"number": 0.037, "median_distance_angstrom": 1.022}, "Si": {"number": 0.269, "median_distance_angstrom": 1.49}}, "N": {"B": {"number": 1.592, "median_distance_angstrom": 1.45}, "H": {"number": 0.028, "median_distance_angstrom": 1.022}, "Si": {"number": 1.451, "median_distance_angstrom": 1.746}}, "Si": {"B": {"number": 0.934, "median_distance_angstrom": 2.033}, "H": {"number": 0.148, "median_distance_angstrom": 1.49}, "N": {"number": 1.051, "median_distance_angstrom": 1.746}, "Si": {"number": 1.99, "median_distance_angstrom": 2.356}}}, "notes_on_the_results": {"known_limit": "A later test found that the cells of amorphous B₃₄Si₂₉N₂₁H₁₆ at 2.310 g/cm³ (a packing of 91) have partly unmixed. On average, N is 38% of the atoms in a cell's richer half and 2% in the other, where a random mix would give about 27% and 15%. The means over the cells may therefore depend on their size, and needn't be a uniform film's. ", "remarks": ["Cell 1 gave no response to a field. The electrons didn't reach self-consistency.", "Cell 2 gave no response to a field. Its ε∞ was very uneven or far too large, as a level in the gap can make it, and is left out.", "Cell 5 gave no elastic constants. They came out unstable, which this method's noise can cause.", "HSE06's highest filled and lowest empty levels at Γ, which may be a defect's, lie 0.74, 1.22, 1.06, 1.31 eV apart in the cells. It puts the six levels on each side of the gap 0.51 eV further apart, on average, than r²SCAN does.", "The cells' own indices are 3.132, 2.966.", "These cells' mean spectrum absorbs at the index's wavelength (α is about 100,000 cm⁻¹), so that figure is the real part."]}, "run_times": ["melt and quenches on learned NEPs in LAMMPS, and an anneal on PET-MAD-S 1.6, 6 runs (110 to 115 atoms): 4,275 to 5,546 s each on 4 vCPUs (AMD EPYC).", "r²SCAN+rVV10 relaxation in VASP, 6 runs (110 to 115 atoms): 563 to 1,434 s each on 16 vCPUs (AMD EPYC, Intel Xeon).", "r²SCAN response to a field in VASP, with no result: 5,870 s on 16 vCPUs (AMD EPYC).", "r²SCAN+rVV10 elastic constants in VASP, 5 runs (110 to 113 atoms): 688 to 1,520 s each on 16 vCPUs (AMD EPYC).", "HSE06 levels in VASP, 4 runs (112 to 113 atoms): 61 to 94 s each on 16 vCPUs (AMD EPYC).", "r²SCAN optical spectrum in VASP, 4 runs (112 to 113 atoms): 225 to 498 s each on 16 vCPUs (AMD EPYC, Intel Xeon).", "r²SCAN response to a field in VASP, 3 runs (112 to 113 atoms): 815 to 1,480 s each on 16 vCPUs (AMD EPYC, Intel Xeon).", "r²SCAN+rVV10 force constants in VASP, 3 runs (112 to 113 atoms): 381 to 499 s each on 16 vCPUs (AMD EPYC).", "r²SCAN+rVV10 elastic constants in VASP, with no result: 1,051 s on 16 vCPUs (AMD EPYC)."]}